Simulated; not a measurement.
{"formula": "TlCl4", "space_group": "C2/m", "property": "orbital make-up of the electronic states", "method": {"name": "r²SCAN+rVV10, with Löwdin's projections of the states", "program": "our DFT code", "known_error": "In our tests on 61 crystals, our DFT code and VASP agreed within 0.05 eV on a centre and 1 point on a share nine times in ten, but another choice of orbitals often changes a share by 10 to 60% of itself, and typically moves a centre by 0.1 eV, or by 0.3 for an early metal's d and 0.7 for a metal's p."}, "notes": ["Our DFT code projects the states on free atoms' orbitals, made orthogonal by Löwdin's method, and our own script averages over energy, so counts and shares are approximate.", "A shell's centre is the mean energy of the middle 80% of its filled states, over all its element's atoms, and its marks are the means around their 10% and 90% points. Its count includes its share of the bonds, so a formally empty shell has one too.", "Energies are from the valence-band top, and states are counted down to −17 eV. A shell may have gaps between its marks, so its centre is a mean and needn't be a level. Weight in a distant band can pull a mark far out, and the centre too.", "The shares of the highest filled and the lowest empty state are means over any states that are degenerate with them. Those within 0.3 eV can differ, since a flatter band nearby can outweigh that state.", "The rest of the states lies in shells that aren't named, such as most elements' outer s, or in no orbital, as between the atoms.", "These states are calculated without spin–orbit coupling, which would split Tl 6p.", "The remaining notes are on the crystal's structure and ground state.", "The gap of a halide in r²SCAN+rVV10 is typically 25 to 35% too narrow, by our tests."], "caution": "The crystal's structure or ground state is in some doubt; see the notes after the results.", "values": {"filled_shells": {"Tl 6s": {"electrons_per_atom": 1.0, "centre_eV": -6.13, "lower_mark_eV": -12.5, "upper_mark_eV": -5.4}, "Tl 6p": {"electrons_per_atom": 1.3, "centre_eV": null, "lower_mark_eV": null, "upper_mark_eV": -2.3}, "Cl 3p": {"electrons_per_atom": 5.2, "centre_eV": -1.96, "lower_mark_eV": -4.4, "upper_mark_eV": -0.6}}, "shares_within_0.3_eV_of_the_valence_band_top_percent": {"Cl 3p": 99}, "shares_within_0.3_eV_of_the_conduction_band_bottom_percent": {"Cl 3p": 50, "Tl 6s": 46, "the rest": 4}, "shares_of_the_highest_filled_state_percent": {"Cl 3p": 99, "the rest": 1}, "shares_of_the_lowest_empty_state_percent": {"Tl 6s": 47, "Cl 3p": 47, "the rest": 6}}, "structure": {"cell": {"a": 6.582, "b": 11.39, "c": 8.793, "beta": 77.97}, "sites": [["Tl", "4g", 0, 0.1673, 0], ["Cl", "4i", 0.1061, 0, 0.1711], ["Cl", "4i", 0.3517, 0, 0.4913], ["Cl", "8j", 0.1279, 0.3239, 0.1744]], "relaxed_in": "r²SCAN+rVV10", "starting_structure": "a calculated one from the Alexandria database"}, "ground_state": {"method": "r²SCAN+rVV10", "program": "our DFT code", "energy_above_hull_meV_per_atom": 37, "magnetic_order": "none"}, "notes_on_the_results": {"notes": ["Part of Tl 6p lies far down, among the s bands, which pull its lower mark down to −14.6 eV, and can pull its centre too, which comes out at −7.28 eV, so neither is given as a value.", "The remaining notes are on the crystal's structure and ground state.", "The crystal's relaxation moved far from the starting structure."]}, "run_times": {"this_property": ["Our DFT code, r²SCAN+rVV10 single point with density of states (10 atoms, 75 k-points, 700-point k-mesh for the density of states): 39 s on 16 vCPUs (Intel Xeon)."]}}